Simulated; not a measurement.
{"material": "Si₀.₉₀₆₂₅Ge₀.₀₉₃₇₅/Si₀.₆₂₅Ge₀.₃₇₅ on Si(001)", "family": "junctions of silicon, germanium and tin", "design": {"substrate": "Si", "face": "001", "first": "Si0.90625Ge0.09375", "second": "Si0.625Ge0.375"}, "junction": "Si₀.₉₀₆₂₅Ge₀.₀₉₃₇₅/Si₀.₆₂₅Ge₀.₃₇₅ on Si(001)", "substrate": "Si", "face": "001", "method": "VASP. Each layer is strained to the substrate's lattice and relaxed in r²SCAN+rVV10. Its band edges are HSE06's, plus the shift that spin–orbit coupling gives the valence edge in r²SCAN. A superlattice of the two, relaxed in r²SCAN, lines them up. An alloy's conduction edge is the centre of its lowest unfolded valley. Its valence edge comes from the centre of its cell's three top levels, split again by the standard three-band formula, with its parents' calculated splitting under this strain and the cell's own strength of spin–orbit coupling.", "check_against_measurements": {"summary": "Against 19 measured junctions on (001), the barrier for holes missed by 0.10 eV on average, which passed narrowly. Most were measured by only one laboratory each, 17 have pure silicon as one side, and only three differ in tin, by up to 10%. The four barriers for electrons all join silicon to alloys with at most 35% germanium, so those in germanium-rich or tin alloys are unchecked, as are junctions of germanium with its tin alloys, the (110) face and the gaps.", "properties": {"barrier for holes": {"bar": "met", "least_change_taken_as_resolved": "0.2 eV"}, "barrier for electrons": {"bar": "missed, with only four measured junctions against the six needed, though those were 0.05 eV off on average", "least_change_taken_as_resolved": "0.2 eV"}}}, "limits": "The atoms are at rest and the interfaces abrupt. Each layer is taken as coherent and uniform, whether or not it could be grown so. This method's gaps are mostly too small, by up to about 0.3 eV in cubic III–V compounds, 0.5 in cubic II–VI ones and 0.9 in ZnO, so it can close a narrow gap that is really open. Against the centre of the top levels in cells of 256 atoms, in r²SCAN without spin–orbit coupling, an alloy's valence edge was mostly within 0.04 eV, but up to 0.12 too low in alloys of very unlike anions, whose highest, partly localised level lay up to 0.18 above it. The small cell also mixes the valleys, so the conduction edge can lie 0.3 eV above the cell's lowest level, and is then uncertain by about 0.1.", "definition": "A barrier is the step in energy that a carrier meets in passing from the first layer into the second, as the mean of the superlattice's two interfaces. For electrons it is the second layer's conduction edge less the first's, and for holes the first layer's valence edge less the second's.", "barriers_eV": {"HSE06": {"electrons": 0.101, "holes": -0.267}, "HSE06 with spin–orbit coupling": {"electrons": 0.101, "holes": -0.291}}, "alignment_as_calculated": "of type II, with electrons in the first layer and holes in the second, whose edges lie 0.75 eV apart, though its smaller barrier is near enough to zero for the method's error to change the type", "first_layer": {"material": "Si0.90625Ge0.09375", "cell": "one special quasirandom structure of 32 atoms", "unstrained_a_by_Vegards_law_A": 5.452, "mean_strain_in_plane_percent": -0.37, "strain_along_growth_axis_percent": 0.22, "mean_tensile_stress_in_plane_GPa": -0.6, "mean_bond_lengths_A": {"Ge–Ge": 2.423, "Si–Ge": 2.382, "Si–Si": 2.351}, "band_gap_eV": {"HSE06": 1.071, "HSE06 with spin–orbit coupling": 1.046}, "HSE06_valleys_above_conduction_edge_eV": {"Δ": [0.0, 0.0, 0.05], "X": [0.09, 0.13, 0.15], "L": [1.01, 1.01, 1.02, 1.01], "Γ": [2.14]}, "splitting_of_top_two_valence_bands_from_its_parents_under_this_strain_eV": 0.025, "small_cells_own_highest_level_above_the_valence_edge_eV": 0.0, "structure_before_relaxing": {"cell_A": [[7.682, 0.0, 0.0], [0.0, 7.682, 0.0], [0.0, 0.0, 10.942]], "symbols": ["Si", "Si", "Si", "Si", "Si", "Si", "Si", "Si", "Si", "Si", "Si", "Si", "Si", "Si", "Si", "Si", "Si", "Si", "Si", "Si", "Si", "Si", "Ge", "Si", "Si", "Si", "Si", "Si", "Si", "Ge", "Si", "Ge"], "positions_A": [[0.0, 0.0, 0.684], [1.92, 0.0, 2.052], [1.92, 1.92, 3.419], [0.0, 1.92, 4.787], [0.0, 0.0, 6.155], [1.92, 0.0, 7.522], [1.92, 1.92, 8.89], [0.0, 1.92, 10.258], [0.0, 3.841, 0.684], [1.92, 3.841, 2.052], [1.92, 5.762, 3.419], [0.0, 5.762, 4.787], [0.0, 3.841, 6.155], [1.92, 3.841, 7.522], [1.92, 5.762, 8.89], [0.0, 5.762, 10.258], [3.841, 0.0, 0.684], [5.762, 0.0, 2.052], [5.762, 1.92, 3.419], [3.841, 1.92, 4.787], [3.841, 0.0, 6.155], [5.762, 0.0, 7.522], [5.762, 1.92, 8.89], [3.841, 1.92, 10.258], [3.841, 3.841, 0.684], [5.762, 3.841, 2.052], [5.762, 5.762, 3.419], [3.841, 5.762, 4.787], [3.841, 3.841, 6.155], [5.762, 3.841, 7.522], [5.762, 5.762, 8.89], [3.841, 5.762, 10.258]]}, "structure_after_relaxing": {"cell_A": [[7.682, 0.0, 0.0], [0.0, 7.682, 0.0], [0.0, 0.0, 10.928]], "symbols": ["Si", "Si", "Si", "Si", "Si", "Si", "Si", "Si", "Si", "Si", "Si", "Si", "Si", "Si", "Si", "Si", "Si", "Si", "Si", "Si", "Si", "Si", "Ge", "Si", "Si", "Si", "Si", "Si", "Si", "Ge", "Si", "Ge"], "positions_A": [[0.007, -0.002, 0.692], [1.917, 0.0, 2.059], [1.917, 1.917, 3.415], [0.004, 1.916, 4.776], [0.004, -0.001, 6.138], [1.917, 0.003, 7.509], [1.92, 1.92, 8.88], [0.028, 1.918, 10.27], [0.004, 3.845, 0.687], [1.917, 3.841, 2.059], [1.921, 5.765, 3.41], [0.007, 5.765, 4.77], [0.028, 3.84, 6.117], [1.917, 3.838, 7.508], [1.897, 5.762, 8.858], [0.005, 5.766, 10.248], [3.834, 0.02, 0.713], [5.765, 0.004, 2.054], [5.765, 1.921, 3.42], [3.837, 1.916, 4.777], [3.837, -0.004, 6.143], [5.765, -0.02, 7.489], [5.761, 1.895, 8.902], [3.812, 1.917, 10.271], [3.837, 3.821, 0.708], [5.765, 3.837, 2.054], [5.761, 5.761, 3.414], [3.834, 5.765, 4.771], [3.813, 3.844, 6.122], [5.765, 3.863, 7.487], [5.786, 5.786, 8.878], [3.838, 5.765, 10.249]]}}, "second_layer": {"material": "Si0.625Ge0.375", "cell": "one special quasirandom structure of 32 atoms", "unstrained_a_by_Vegards_law_A": 5.514, "mean_strain_in_plane_percent": -1.49, "strain_along_growth_axis_percent": 0.84, "mean_tensile_stress_in_plane_GPa": -2.4, "mean_bond_lengths_A": {"Ge–Ge": 2.42, "Si–Ge": 2.379, "Si–Si": 2.345}, "band_gap_eV": {"HSE06": 0.906, "HSE06 with spin–orbit coupling": 0.856}, "HSE06_valleys_above_conduction_edge_eV": {"Δ": [0.0, 0.0, 0.19], "X": [0.15, 0.13, 0.27], "L": [0.74, 0.75, 0.74, 0.75], "Γ": [2.08]}, "splitting_of_top_two_valence_bands_from_its_parents_under_this_strain_eV": 0.073, "small_cells_own_highest_level_above_the_valence_edge_eV": -0.003, "structure_before_relaxing": {"cell_A": [[7.682, 0.0, 0.0], [0.0, 7.682, 0.0], [0.0, 0.0, 11.184]], "symbols": ["Si", "Si", "Si", "Si", "Si", "Si", "Si", "Ge", "Si", "Si", "Si", "Si", "Si", "Si", "Ge", "Ge", "Ge", "Si", "Si", "Si", "Ge", "Si", "Ge", "Ge", "Ge", "Ge", "Ge", "Si", "Ge", "Ge", "Si", "Si"], "positions_A": [[0.0, 0.0, 0.699], [1.92, 0.0, 2.097], [1.92, 1.92, 3.495], [0.0, 1.92, 4.893], [0.0, 0.0, 6.291], [1.92, 0.0, 7.689], [1.92, 1.92, 9.087], [0.0, 1.92, 10.485], [0.0, 3.841, 0.699], [1.92, 3.841, 2.097], [1.92, 5.762, 3.495], [0.0, 5.762, 4.893], [0.0, 3.841, 6.291], [1.92, 3.841, 7.689], [1.92, 5.762, 9.087], [0.0, 5.762, 10.485], [3.841, 0.0, 0.699], [5.762, 0.0, 2.097], [5.762, 1.92, 3.495], [3.841, 1.92, 4.893], [3.841, 0.0, 6.291], [5.762, 0.0, 7.689], [5.762, 1.92, 9.087], [3.841, 1.92, 10.485], [3.841, 3.841, 0.699], [5.762, 3.841, 2.097], [5.762, 5.762, 3.495], [3.841, 5.762, 4.893], [3.841, 3.841, 6.291], [5.762, 3.841, 7.689], [5.762, 5.762, 9.087], [3.841, 5.762, 10.485]]}, "structure_after_relaxing": {"cell_A": [[7.682, 0.0, 0.0], [0.0, 7.682, 0.0], [0.0, 0.0, 11.121]], "symbols": ["Si", "Si", "Si", "Si", "Si", "Si", "Si", "Ge", "Si", "Si", "Si", "Si", "Si", "Si", "Ge", "Ge", "Ge", "Si", "Si", "Si", "Ge", "Si", "Ge", "Ge", "Ge", "Ge", "Ge", "Si", "Ge", "Ge", "Si", "Si"], "positions_A": [[0.009, 0.004, 0.747], [1.897, -0.006, 2.121], [1.91, 1.916, 3.475], [0.004, 1.912, 4.871], [0.007, -0.002, 6.251], [1.895, 0.022, 7.629], [1.903, 1.916, 8.988], [0.039, 1.915, 10.455], [0.029, 3.839, 0.722], [1.897, 3.848, 2.121], [1.906, 5.766, 3.481], [0.036, 5.767, 4.891], [0.026, 3.84, 6.225], [1.894, 3.817, 7.628], [1.93, 5.765, 9.01], [-0.017, 5.769, 10.461], [3.835, -0.021, 0.726], [5.787, 0.024, 2.102], [5.772, 1.896, 3.501], [3.838, 1.91, 4.82], [3.834, 0.003, 6.246], [5.786, -0.028, 7.626], [5.778, 1.896, 9.016], [3.804, 1.914, 10.397], [3.811, 3.865, 0.697], [5.786, 3.815, 2.1], [5.775, 5.787, 3.508], [3.806, 5.769, 4.841], [3.811, 3.836, 6.216], [5.786, 3.872, 7.624], [5.753, 5.787, 9.038], [3.857, 5.772, 10.404]]}}, "superlattice_before_relaxing": {"cell_A": [[7.682, 0.0, 0.0], [0.0, 7.682, 0.0], [0.0, 0.0, 33.073]], "symbols": ["Si", "Si", "Si", "Si", "Si", "Si", "Si", "Si", "Si", "Si", "Si", "Si", "Si", "Si", "Si", "Si", "Si", "Si", "Si", "Si", "Si", "Si", "Ge", "Si", "Si", "Si", "Si", "Si", "Si", "Ge", "Si", "Ge", "Si", "Si", "Si", "Si", "Si", "Si", "Si", "Si", "Si", "Si", "Si", "Si", "Si", "Si", "Si", "Si", "Si", "Si", "Si", "Si", "Si", "Si", "Si", "Ge", "Si", "Si", "Si", "Si", "Si", "Si", "Ge", "Ge", "Ge", "Si", "Si", "Si", "Ge", "Si", "Ge", "Ge", "Ge", "Ge", "Ge", "Si", "Ge", "Ge", "Si", "Si", "Si", "Si", "Si", "Si", "Si", "Si", "Si", "Si", "Ge", "Si", "Si", "Si", "Ge", "Ge", "Ge", "Si"], "positions_A": [[0.007, 7.68, 0.692], [1.917, 0.0, 2.059], [1.917, 1.917, 3.415], [0.004, 1.916, 4.776], [0.004, 7.681, 6.138], [1.917, 0.003, 7.509], [1.92, 1.92, 8.88], [0.028, 1.918, 10.27], [0.004, 3.845, 0.687], [1.917, 3.841, 2.059], [1.921, 5.765, 3.41], [0.007, 5.765, 4.77], [0.028, 3.84, 6.117], [1.917, 3.838, 7.508], [1.897, 5.762, 8.858], [0.005, 5.766, 10.248], [3.834, 0.02, 0.713], [5.765, 0.004, 2.054], [5.765, 1.921, 3.42], [3.837, 1.916, 4.777], [3.837, 7.678, 6.143], [5.765, 7.662, 7.489], [5.761, 1.895, 8.902], [3.812, 1.917, 10.271], [3.837, 3.821, 0.708], [5.765, 3.837, 2.054], [5.761, 5.761, 3.414], [3.834, 5.765, 4.771], [3.813, 3.844, 6.122], [5.765, 3.863, 7.487], [5.786, 5.786, 8.878], [3.838, 5.765, 10.249], [0.007, 7.68, 11.62], [1.917, 0.0, 12.987], [1.917, 1.917, 14.343], [0.004, 1.916, 15.704], [0.004, 3.845, 11.615], [1.917, 3.841, 12.987], [1.921, 5.765, 14.338], [0.007, 5.765, 15.698], [3.834, 0.02, 11.641], [5.765, 0.004, 12.982], [5.765, 1.921, 14.348], [3.837, 1.916, 15.705], [3.837, 3.821, 11.636], [5.765, 3.837, 12.982], [5.761, 5.761, 14.342], [3.834, 5.765, 15.699], [0.009, 0.004, 17.139], [1.897, 7.676, 18.513], [1.91, 1.916, 19.867], [0.004, 1.912, 21.263], [0.007, 7.68, 22.643], [1.895, 0.022, 24.021], [1.903, 1.916, 25.38], [0.039, 1.915, 26.847], [0.029, 3.839, 17.114], [1.897, 3.848, 18.513], [1.906, 5.766, 19.873], [0.036, 5.767, 21.283], [0.026, 3.84, 22.617], [1.894, 3.817, 24.02], [1.93, 5.765, 25.402], [7.665, 5.769, 26.853], [3.835, 7.661, 17.118], [5.787, 0.024, 18.494], [5.772, 1.896, 19.893], [3.838, 1.91, 21.212], [3.834, 0.003, 22.638], [5.786, 7.654, 24.018], [5.778, 1.896, 25.408], [3.804, 1.914, 26.789], [3.811, 3.865, 17.089], [5.786, 3.815, 18.492], [5.775, 5.787, 19.9], [3.806, 5.769, 21.233], [3.811, 3.836, 22.608], [5.786, 3.872, 24.016], [5.753, 5.787, 25.43], [3.857, 5.772, 26.796], [0.009, 0.004, 28.26], [1.897, 7.676, 29.634], [1.91, 1.916, 30.988], [0.004, 1.912, 32.384], [0.029, 3.839, 28.235], [1.897, 3.848, 29.634], [1.906, 5.766, 30.994], [0.036, 5.767, 32.404], [3.835, 7.661, 28.239], [5.787, 0.024, 29.614], [5.772, 1.896, 31.014], [3.838, 1.91, 32.333], [3.811, 3.865, 28.21], [5.786, 3.815, 29.613], [5.775, 5.787, 31.021], [3.806, 5.769, 32.354]]}, "superlattice_after_relaxing": {"cell_A": [[7.682, 0.0, 0.0], [0.0, 7.682, 0.0], [0.0, 0.0, 33.073]], "symbols": ["Si", "Si", "Si", "Si", "Si", "Si", "Si", "Si", "Si", "Si", "Si", "Si", "Si", "Si", "Si", "Si", "Si", "Si", "Si", "Si", "Si", "Si", "Ge", "Si", "Si", "Si", "Si", "Si", "Si", "Ge", "Si", "Ge", "Si", "Si", "Si", "Si", "Si", "Si", "Si", "Si", "Si", "Si", "Si", "Si", "Si", "Si", "Si", "Si", "Si", "Si", "Si", "Si", "Si", "Si", "Si", "Ge", "Si", "Si", "Si", "Si", "Si", "Si", "Ge", "Ge", "Ge", "Si", "Si", "Si", "Ge", "Si", "Ge", "Ge", "Ge", "Ge", "Ge", "Si", "Ge", "Ge", "Si", "Si", "Si", "Si", "Si", "Si", "Si", "Si", "Si", "Si", "Ge", "Si", "Si", "Si", "Ge", "Ge", "Ge", "Si"], "positions_A": [[0.007, 7.69, 0.689], [1.923, 0.008, 2.046], [1.925, 1.916, 3.411], [0.002, 1.916, 4.762], [0.005, 7.682, 6.129], [1.917, 0.003, 7.505], [1.921, 1.92, 8.879], [0.029, 1.918, 10.269], [0.003, 3.832, 0.686], [1.923, 3.832, 2.046], [1.922, 5.764, 3.391], [0.01, 5.764, 4.758], [0.029, 3.839, 6.108], [1.917, 3.837, 7.503], [1.898, 5.762, 8.856], [0.005, 5.766, 10.245], [3.834, 0.004, 0.68], [5.759, 0.001, 2.041], [5.758, 1.92, 3.407], [3.84, 1.916, 4.775], [3.837, 7.676, 6.138], [5.766, 7.661, 7.484], [5.761, 1.894, 8.901], [3.812, 1.917, 10.277], [3.839, 3.835, 0.677], [5.759, 3.839, 2.042], [5.761, 5.761, 3.406], [3.832, 5.764, 4.761], [3.813, 3.845, 6.116], [5.765, 3.863, 7.482], [5.786, 5.785, 8.876], [3.838, 5.765, 10.252], [0.008, 7.678, 11.619], [1.911, -0.004, 12.994], [1.908, 1.917, 14.343], [0.008, 1.918, 15.728], [0.005, 3.846, 11.614], [1.912, 3.846, 12.993], [1.914, 5.765, 14.357], [0.001, 5.765, 15.731], [3.834, 0.019, 11.651], [5.772, 0.004, 12.988], [5.775, 1.922, 14.355], [3.834, 1.917, 15.681], [3.838, 3.823, 11.645], [5.771, 3.838, 12.986], [5.77, 5.761, 14.35], [3.841, 5.766, 15.694], [0.002, 0.004, 17.098], [1.89, 7.686, 18.489], [1.902, 1.913, 19.863], [0.003, 1.911, 21.264], [0.007, 7.678, 22.641], [1.894, 0.022, 24.021], [1.902, 1.916, 25.383], [0.04, 1.914, 26.86], [0.029, 3.839, 17.081], [1.89, 3.838, 18.501], [1.904, 5.769, 19.85], [0.039, 5.769, 21.274], [0.027, 3.843, 22.613], [1.893, 3.818, 24.019], [1.929, 5.765, 25.406], [7.664, 5.771, 26.865], [3.84, 7.689, 17.104], [5.792, 0.023, 18.482], [5.779, 1.895, 19.883], [3.838, 1.909, 21.2], [3.833, 0.003, 22.633], [5.786, 7.653, 24.017], [5.779, 1.895, 25.412], [3.802, 1.913, 26.795], [3.811, 3.836, 17.084], [5.792, 3.816, 18.482], [5.776, 5.788, 19.891], [3.802, 5.77, 21.22], [3.808, 3.836, 22.601], [5.786, 3.874, 24.016], [5.753, 5.788, 25.435], [3.856, 5.773, 26.802], [0.011, 0.004, 28.283], [1.903, 7.672, 29.662], [1.919, 1.923, 31.007], [0.005, 1.917, 32.385], [0.029, 3.84, 28.253], [1.902, 3.852, 29.651], [1.913, 5.76, 31.029], [0.026, 5.763, 32.421], [3.832, 7.66, 28.25], [5.781, 0.026, 29.63], [5.762, 1.896, 31.033], [3.836, 1.917, 32.38], [3.81, 3.867, 28.217], [5.781, 3.814, 29.628], [5.768, 5.787, 31.036], [3.816, 5.763, 32.405]]}, "run_times": ["r²SCAN+rVV10 relaxation of a strained layer in VASP, 2 runs (32 atoms): 487 to 1,399 s each on 16 vCPUs (AMD EPYC, Intel Xeon).", "r²SCAN and HSE06 levels of a strained layer in VASP, 2 runs (32 atoms): 764 to 1,446 s each on 16 vCPUs (AMD EPYC).", "r²SCAN levels of a strained layer, without and with spin–orbit coupling, in VASP, 2 runs (32 atoms): 461 to 536 s each on 16 vCPUs (Intel Xeon).", "r²SCAN relaxation of the superlattice in VASP (96 atoms): 462 s on 60 vCPUs (AMD EPYC)."]}